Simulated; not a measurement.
{"formula": "CsPb2Br5", "space_group": "I4/mcm", "property": "the elastic constants, and the bulk, shear and Young's moduli", "method": {"name": "small strains, starting from the crystal as relaxed in r²SCAN+D3", "program": "our DFT code", "run_in": "r²SCAN+D3", "as_run": ["Our DFT code strained the relaxed crystal, in r²SCAN+D3."], "by_quantity": ["bulk modulus: r²SCAN+D3, Hill's mean"], "in_general": "The cell is strained slightly along each independent direction, its atoms are relaxed, and the elastic constants are read from the stresses, in the ground state's own method and magnetic order. The moduli are Hill's means for a dense polycrystal at 0 K. They say how a perfect crystal gives at first, and nothing of when it yields or breaks. Our DFT code, VASP or ABINIT gives the forces and stresses, and our own scripts fit the constants to them. Outside our DFT code they also relax the atoms, and they correct VASP's stress for its cutoff."}, "notes": ["Our DFT code strained the relaxed crystal, in r²SCAN+D3."], "structure": {"cell": {"a": 8.473, "c": 15.141}, "sites": [["Cs", "4a", 0, 0, 0.25], ["Pb", "8h", 0.1663, 0.6663, 0], ["Br", "4c", 0, 0, 0], ["Br", "16l", 0.1531, 0.6531, 0.3703]], "relaxed_in": "r²SCAN+D3", "starting_structure": "a calculated one from the Materials Project"}, "values": {"bulk_modulus_in_GPa": 17, "shear_modulus_in_GPa": 10, "Young's_modulus_in_GPa": 26}, "notes_on_the_results": {"notes": ["Elastic constants in GPa (atoms relaxed under strains of about 1%, x along a and y in the plane of a and b): C₁₁ = 36.4, C₁₂ = 21.5, C₁₃ = 9.2, C₃₃ = 18.5, C₄₄ = 10.5, C₆₆ = 17.3.", "A polycrystal, by Hill's mean: bulk modulus 17.3 GPa, shear modulus 10.5 GPa, Young's modulus 26.1 GPa, Poisson's ratio 0.25."]}, "run_times": {"this_calculation": ["Our DFT code, r²SCAN+D3 relaxation in a fixed cell for the elastic constants, 4 runs (16 atoms, 32 k-points, 4 steps): 22 to 32 s each on 16 vCPUs, summing to 98 s.", "Our DFT code, r²SCAN+D3 relaxation in a fixed cell for the elastic constants (16 atoms, 32 k-points, 1 step): 9 s on 4 vCPUs (AMD EPYC).", "Together these used 27 vCPU-minutes."]}}